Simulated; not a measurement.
{"formula": "Li2CN2", "space_group": "I4/mmm", "property": "lattice thermal conductivity", "of": {"temperature_K": 300}, "method": {"name": "the phonons' Boltzmann equation with three-phonon, four-phonon and isotope scattering, and wave-like tunnelling between branches, on forces from r²SCAN", "program": "The DFT code, and phono3py 4.13, with our own scripts for the force constants, the four-phonon rates and the isotopes' scattering", "known_error": "In our test of r²SCAN near 300 K on 44 crystals that are bonded in three dimensions, it lay typically 13% above single crystals' measured values and 50% above polycrystals', and one in ten was off by a factor of 2. Our first tests had four-phonon rates from the quartic constants alone. With this record's method, on r²SCAN's or r²SCAN+rVV10's forces from the DFT code, 68 crystals' conductivities near 300 K lay a median of 12% above their measured values, and missed them by a factor of 1.3 on average. Most of those have no molecular ion."}, "notes": ["The crystal is taken as perfectly ordered, and any mixing of its elements on one kind of site, as in a solid solution, would usually lower the conductivity, and greatly if their masses differ widely.", "The conductivity is a mean over directions, for the perfect lattice as it is at 0 K, whether or not that survives to this temperature.", "The force constants were fitted to the forces in 102 randomly displaced supercells, with Born charges found by perturbation theory with r²SCAN.", "The strongest bonds set the cubic forces' share, which says little of a loosely held atom.", "The carriers' medians are weighted by the heat that each mode carries, and that of the free path needn't be the product of the other two. These medians follow whichever modes still carry the heat, so more scattering can raise them.", "Branches are counted from the lowest at each wavevector.", "The phonons' mesh has 3,150 wavevectors, and a listed mode's share of the heat is that of all its equivalent wavevectors together. The modes nearest Γ also stand for the longer waves that the mesh misses, so their shares, and those of the lowest frequencies, depend on the mesh.", "Tunnelling between branches is in the conductivity, and is left out of the shares of the heat and of the medians.", "The grains' walls are taken to scatter every phonon. The values by axis within one grain have the bulk crystal's tunnelling.", "Wavevectors q are in the reciprocal axes of the conventional cell.", "The remaining notes are on the crystal's structure and ground state.", "The gap in r²SCAN is typically 20 to 30% too narrow, by our tests."], "caution": "The crystal's structure or ground state is in some doubt; see the notes after the results.", "values": {"conductivity_W_per_m_K": 23, "conductivity_by_axis_W_per_m_K": {"a": 26, "b": 26, "c": 17}, "isotopically_pure_conductivity_W_per_m_K": 23, "conductivity_in_100_nm_grains_W_per_m_K": 15, "conductivity_by_axis_within_one_100_nm_grain_W_per_m_K": {"a": 17, "b": 17, "c": 11}, "frequency_below_which_heat_is_carried_in_100_nm_grains_cm-1": {"50%": 130, "90%": 290}, "percent_of_heat_by_the_lowest_three_branches_in_100_nm_grains": 85, "lattice_thermal_diffusivity_mm2_per_s": 10, "isochoric_heat_capacity_MJ_per_m3_K": 2.3, "heat_carriers": {"median_free_path_nm": 38, "median_speed_km_per_s": 4.1, "median_lifetime_ps": 8.1, "percent_of_heat_capacity_that_carries_half_the_heat": 3.3}, "frequency_below_which_heat_is_carried_cm-1": {"50%": 102, "90%": 253}, "percent_of_heat_by_frequency_cm-1": {"0 to 50": 17, "50 to 100": 31, "100 to 150": 24, "150 to 200": 12, "200 to 250": 6, "250 to 300": 4, "300 to 350": 2, "over 350": 4}, "percent_of_heat_by_branch": {"1": 30, "2": 37, "3": 23, "4": 4, "5": 2, "6": 1, "7 to 15": 4}, "modes_that_carry_the_most_heat": [{"branch": 2, "at": "q = (1/15, 0, 0)", "equivalent_wavevectors": 4, "frequency_cm-1": 29, "speed_km_per_s": 4.7, "lifetime_ps": 150, "percent_of_heat": 2.8}, {"branch": 1, "at": "q = (1/15, 0, 1/7)", "equivalent_wavevectors": 8, "frequency_cm-1": 31, "speed_km_per_s": 4.5, "lifetime_ps": 100, "percent_of_heat": 2.7}, {"branch": 3, "at": "q = (1/15, 0, 1/7)", "equivalent_wavevectors": 8, "frequency_cm-1": 59, "speed_km_per_s": 8.2, "lifetime_ps": 29, "percent_of_heat": 2.6}, {"branch": 3, "at": "q = (1/15, 0, 0)", "equivalent_wavevectors": 4, "frequency_cm-1": 39, "speed_km_per_s": 6.4, "lifetime_ps": 62, "percent_of_heat": 2.1}, {"branch": 2, "at": "q = (1/15, 0, 1/7)", "equivalent_wavevectors": 8, "frequency_cm-1": 32, "speed_km_per_s": 4.0, "lifetime_ps": 69, "percent_of_heat": 1.5}, {"branch": 3, "at": "q = (1/15, 1/15, 0)", "equivalent_wavevectors": 4, "frequency_cm-1": 62, "speed_km_per_s": 7.2, "lifetime_ps": 38, "percent_of_heat": 1.4}, {"branch": 3, "at": "q = (1/15, 1/15, 1/7)", "equivalent_wavevectors": 8, "frequency_cm-1": 72, "speed_km_per_s": 7.0, "lifetime_ps": 22, "percent_of_heat": 1.3}, {"branch": 3, "at": "q = (0, 0, 1/7)", "equivalent_wavevectors": 2, "frequency_cm-1": 52, "speed_km_per_s": 9.5, "lifetime_ps": 39, "percent_of_heat": 1.2}], "heat_capacity_weighted_anharmonic_linewidth_percent_of_frequency": 1.5, "cubic_forces_at_classical_thermal_displacements_percent_of_harmonic": 17, "four_phonon_percent_of_heat_carrying_phonons_scattering": 12, "tunnelling_percent_of_conductivity": 1}, "structure": {"cell": {"a": 3.656, "c": 8.705}, "sites": [["Li", "4d", 0, 0.5, 0.25], ["C", "2a", 0, 0, 0], ["N", "4e", 0, 0, 0.141]], "relaxed_in": "r²SCAN", "starting_structure": "a measured one from the Crystallography Open Database"}, "ground_state": {"method": "r²SCAN", "program": "dft", "energy_above_hull_meV_per_atom": 0, "magnetic_order": "none"}, "notes_on_the_results": {"notes": ["The isotopes' scattering is by Tamura's formula, with each atom's density of modes from our own sum over 66,666 wavevectors, in place of phono3py's widths.", "The four-phonon rates are our own sum of the golden rule. Beside the quartic constants, their amplitude has the cubic ones in second order, which cancel much of the quartic term where stiff bonds swing.", "Resonances, which the three-phonon rates already count, are subtracted from the four-phonon ones, and a rate that then falls below zero is set to zero.", "The conductivity would be 16% higher without four-phonon scattering, and 8% lower in the relaxation-time approximation.", "Our own correction for the longest sound waves, which phono3py's mesh samples poorly, gives 7% of the conductivity.", "By the fitted force constants, the lowest optical mode at Γ is 290 cm⁻¹, moving the atoms mostly perpendicular to c, with 97% of its kinetic energy on N; and the lowest mode of the waves that double the cell, at the zone-boundary point q = (0, 0, 1), is 58 cm⁻¹, moving the atoms mostly perpendicular to c, with 69% of its kinetic energy on N and 31% on Li.", "A separate calculation of its harmonic spectrum, by frozen waves, found no imaginary mode at its own wavevectors.", "The remaining notes are on the crystal's structure and ground state.", "Learned potentials relaxed some other structures of this formula and put them higher, and DFT didn't calculate them, so one may still be lower."]}, "run_times": {"this_property": ["Drawing of randomly displaced supercells: 1 s on 4 vCPUs (AMD EPYC).", "r²SCAN single point, 106 runs: from 5 s (20 atoms, 12 k-points) to 14 s (30 atoms, 24 k-points) on 4 vCPUs (AMD EPYC), summing to 14 min.", "r²SCAN DFPT permittivity and Born charges with their ground state (5 atoms, 147 k-points, further k-points of its own for the field's response): 6 s on 4 vCPUs (AMD EPYC).", "phono3py and our own script, phonon Boltzmann transport with three-phonon scattering and randomly sampled four-phonon processes, after a fit of force constants to given forces (5 atoms, 3,150 three-phonon q-points): 25 min on 16 vCPUs (AMD EPYC).", "Together these used 7.6 vCPU-hours."]}}